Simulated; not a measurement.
{"formula": "TiTaO4", "space_group": "I4_1md", "property": "magnetic ground state among collinear orders", "method": {"name": "r²SCAN+U (U = 1.4 eV on Ti)", "program": "dft", "known_error": "On oxides and halides with a U in our tests, it told rightly whether a magnet has a net moment or is an antiferromagnet in 158 of 184, missed measured ordered moments by 0.3 μB on average, and gave an order to 10 of 11 that really have none."}, "notes": ["The moments are spins alone, and a site's is that within a sphere whose radius is about 0.4 of its atom's shortest bond.", "The values with spin–orbit coupling rest on a further run, with no atom moved and the spins started along c. All the others leave it out.", "A U can give moments to a compound with one d electron that really has none, as it does the metal SrVO₃, and VO₂, whose ions really pair."], "caution": "Some of these results are doubtful; see the notes after them.", "structure": {"cell": {"a": 6.655, "c": 6.192}, "sites": [["Ti", "4a", 0, 0, 0], ["Ta", "4a", 0, 0, 0.4887], ["O", "8b", 0, 0.1981, 0.7373], ["O", "8b", 0, 0.2017, 0.2631]], "relaxed_in": "r²SCAN+U (U = 1.4 eV on Ti)", "starting_structure": "a calculated one from the Materials Project"}, "values": {"magnetic_order": "antiferromagnetic", "kind_of_order_is_decided_in_this_method": true, "net_moment_μB_per_formula_unit": 0.0, "site_moments_μB": {"Ti": [0.68, -0.68]}, "with_spin_orbit": {"sizes_of_spin_moments_μB": {"Ti": 0.68}}, "without_it_on_the_same_k_points": {"sizes_of_spin_moments_μB": {"Ti": 0.68}}, "list_of_orders": [{"order": "the ground state's order (spins opposed in 1/4 of the Ti–Ti pairs at 3.67 Å and half at 5.63 Å)", "energy_meV_per_magnetic_atom": -2.2}, {"order": "parallel spins", "energy_meV_per_magnetic_atom": 0}, {"order": "spins opposed in half of the Ti–Ti pairs at 3.67 Å and half at 5.63 Å", "energy_meV_per_magnetic_atom": 1.3}, {"order": "spins opposed in 3/4 of the Ti–Ti pairs at 3.67 Å and half at 5.63 Å", "energy_meV_per_magnetic_atom": 2.1}, {"order": "spins opposed in all of the Ti–Ti pairs at 3.67 Å and none at 5.63 Å", "energy_meV_per_magnetic_atom": 8.8}]}, "ground_state": {"method": "r²SCAN+U", "program": "dft", "energy_above_hull_meV_per_atom": 0}, "notes_on_the_results": {"notes": ["By their coarse meshes of k-points, the list's energies can be several meV off.", "Spins are opposed in 1/4 of the Ti–Ti pairs at 3.67 Å. The spins form (101) layers 1.1 to 3.4 Å apart, two up and two down.", "This is the lowest state found from seven collinear starts. The list's distances and energies, per Ti, are from rougher runs with fewer k-points, on the structure relaxed from parallel spins. With the full k-points, and relaxed only where that promised a gain, this state lies 2.3 meV per Ti below parallel spins. The list leaves out further states, from +4.5 up.", "The electrons with a U may settle in several states, and this is the lowest that a search found in this cell."]}}